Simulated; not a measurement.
{"formula": "Hg2CdF6", "space_group": "P4_2/mnm", "property": "refractive index and optical absorption", "method": {"name": "r²SCAN by independent particles, moved to HSE06's gap, without excitons, local fields, phonons or spin–orbit coupling", "program": "dft", "known_error": "In our tests on 54 crystals with direct gaps over 1.2 eV, it missed the refractive index measured below the gap by 3% on average, while Abbe numbers were about a quarter too high, and absorption near the edge was often only half the measured."}, "notes": ["If p, d or f levels of Hg form a band edge, spin–orbit coupling mixes them, which can brighten a weak or forbidden transition, though not one that parity forbids, and can shrink the spread between polarisations.", "The onsets share the error of HSE06's gap. In our tests on 31 oxides and halides of Zn, Cd, Ga, In, Ge, Sn or Sb, HSE06's gap was nearly always narrower than the measured one, by 0.55 eV on average.", "The remaining notes are on the crystal's structure and ground state.", "The gap of a halide in r²SCAN is typically 25 to 35% too narrow, by our tests.", "With spin–orbit coupling a gap in r²SCAN is usually too narrow, so it needn't be nearer the real one than the gap without."], "caution": "Some of these results are doubtful; see the notes after them.", "structure": {"cell": {"a": 5.158, "c": 10.941}, "sites": [["Hg", "4e", 0, 0, 0.3334], ["Cd", "2a", 0, 0, 0], ["F", "4f", 0.3024, 0.3024, 0], ["F", "8j", 0.3097, 0.3097, 0.3385]], "relaxed_in": "r²SCAN", "starting_structure": "a calculated one from the Alexandria database"}, "values": {"refractive_index_at_long_wavelengths": 1.65, "electronic_permittivity": 2.72, "refractive_index_at_589_nm": 1.68, "refractive_index_at_589_nm_by_polarisation": {"across c": 1.67, "along c": 1.69}, "birefringence_at_long_wavelengths": 0.027, "birefringence_at_589_nm": 0.026, "abbe_number": 30, "onset_of_direct_absorption_at_1_per_μm_eV": 3.81, "onset_above_band_gap_eV": 0.94, "onset_of_direct_absorption_at_10_per_μm_eV": 5.13, "direct_absorption_at_589_nm_per_μm": 0, "efficiency_of_an_ideal_solar_cell_0.5_μm_thick_by_direct_absorption_percent": 1.2}, "ground_state": {"method": "r²SCAN", "program": "dft", "energy_above_hull_meV_per_atom": 54, "magnetic_order": "none"}, "notes_on_the_results": {"notes": ["Every transition is moved up by 1.33 eV, which makes the least direct gap 2.87 eV, as in HSE06. That is also its band gap.", "The transition across r²SCAN's least direct gap, at Γ, is forbidden or nearly so: its Kane energy 2|p|²/m is under 0.01 eV. The first transition at that point whose mean Kane energy is 1 eV or more lies 1.97 eV higher.", "Direct absorption that is under 1 per μm, but can still matter in a thick piece, begins at the least direct gap of 2.87 eV.", "Some polarisation reaches 1 per μm at 3.76 eV, and at 3.87 eV all of them do, a spread of 0.11 eV. By axis, it is first reached at 3.76 eV across c and 3.87 eV along c.", "Up to 10 eV, the mean ε₂, smoothed by 0.1 eV, has peaks of 1.9 at 6.2 eV and 1.7 at 8.7 eV.", "Sunlight (AM1.5G) offers 2.6 mA/cm² above the band gap of 2.87 eV, of which a film 500 nm thick on a mirror, with no reflection at its front, absorbs 0.5. With only the radiative loss of a perfect absorber with that gap, a film's efficiency would be 1.2%.", "Spin–orbit coupling, which is left out, narrows the least direct gap by 0.13 eV, and may move the onsets by as much. The Abbe number would be lower, with the edge so near to blue light."]}, "run_times": {"this_property": ["HSE06 single point with band energies (18 atoms, 75 k-points, bands at 5 k-points): 71 s on 16 vCPUs (Intel Xeon).", "r²SCAN single point with independent-particle optics (18 atoms, 64 k-points, 162 bands, k·p interpolation between the k-points): 2.0 min on 4 vCPUs (Intel Xeon).", "r²SCAN single point with independent-particle optics (18 atoms, 64 k-points, 1 k-point for the optics, 28 empty bands): 28 s on 4 vCPUs (Intel Xeon).", "Together these used 29 vCPU-minutes."]}}